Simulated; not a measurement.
{"formula": "Zn4Se3S", "space_group": "R3m", "property": "point defect", "of": {"defect": "interstitial H"}, "method": {"name": "DD-RSH-CAM supercell at one k-point, with the atoms held where r²SCAN left them after a search in PBEsol, and corrected for its size", "program": "VASP 6.6.1, with our DFT code for the band gap and the permittivities, and pydefect 0.10.1 for the correction", "known_error": "Hydrogen's levels were 0.13 eV from measured ones on average in eight semiconductors."}, "notes": ["Charges from +1 to −1 were calculated, in a supercell of 56 atoms whose images lie 10.5 Å apart. There, at one mean-value k-point, away from Γ, VASP relaxed eleven defect structures with PBEsol, and then, with r²SCAN, the best at each charge that the defect held. A relaxation stops, often at its first step in the second functional, once it is predicted to gain under 4 meV more in the first or 8 meV in the second, and that gain is counted. One that runs out of steps may have up to 50 meV left. The size correction (after Kumagai and Oba) uses a static permittivity of 9.2 to 9.3 by axis.", "VASP then ran DD-RSH-CAM on four of the defect's structures and on the perfect cell, with the atoms held. Those are the states that were stable in r²SCAN or might become so, and the hybrid hasn't tested any other charge. The valence-band top is the perfect cell's highest level, moved by r²SCAN's step from its k-point to the true top, and the gap of 3.1 eV is DD-RSH-CAM's by our DFT code. DD-RSH-CAM's share of exact exchange falls from 100% at short range to 16% at long range, which is the inverse of the crystal's electronic permittivity, and is half way between at 0.4 Å.", "Only its likeliest places were calculated, so a lower one may have been missed. Only the nearest neighbours are listed, so longer bonds may be left out.", "The remaining notes are on the crystal's structure and ground state.", "The gap in r²SCAN is typically 20 to 30% too narrow, by our tests."], "structure": {"cell": {"a": 3.957, "c": 38.791}, "sites": [["Zn", "3a", 0, 0, 0], ["Zn", "3a", 0, 0, 0.2482], ["Zn", "3a", 0, 0, 0.4966], ["Zn", "3a", 0, 0, 0.7448], ["Se", "3a", 0, 0, 0.3114], ["Se", "3a", 0, 0, 0.5598], ["Se", "3a", 0, 0, 0.8081], ["S", "3a", 0, 0, 0.0602]], "relaxed_in": "r²SCAN", "starting_structure": "a calculated one from the Alexandria database"}, "values": {"host_band_gap_eV": 3.1, "stable_charges": [1, -1], "transition_levels": [{"charges": "+1/-1", "above_valence_band_eV": 2.05, "below_conduction_band_eV": 1.04}]}, "ground_state": {"method": "r²SCAN", "program": "our DFT code", "energy_above_hull_meV_per_atom": 9, "magnetic_order": "none"}, "notes_on_the_results": {"notes": ["As the Fermi level rises through the gap, the defect's charge goes from +1 to −1. (+1/−1) lies 2.05 eV above the valence-band top and 1.04 eV below the conduction-band bottom. It takes more than one electron at once (negative U), and there the charge 0 lies 0.64 eV higher.", "Counting from the valence-band top, the study from r²SCAN's energies, in HSE06's gap of 2.5 eV, has (+1/−1) at 1.56 eV. That puts (+1/−1) 0.91 eV below HSE06's conduction-band bottom.", "At a charge of +1, it has 1 S at 1.35 Å, and one Zn atom has moved 0.8 Å away from it. At a charge of −1, it has 2 Zn at 1.68 to 1.81 Å."]}, "run_times": {"this_property": ["Our DFT code, r²SCAN DFPT permittivity and Born charges with their ground state (8 atoms, 100 k-points, further k-points of its own for the field's response): 20 s on 16 vCPUs (AMD EPYC).", "Our DFT code, RPA@r²SCAN dielectric matrix at one q-point with its ground state (8 atoms, 4 k-points, 732 empty bands, 150 eV screening cutoff): 11 s on 16 vCPUs (AMD EPYC).", "Our DFT code, DD-RSH-CAM single point (8 atoms, 64 k-points): 44 s on 16 vCPUs (AMD EPYC).", "Our DFT code, r²SCAN single point (8 atoms, 64 k-points): 6 s on 4 vCPUs (Intel Xeon Platinum 8488C).", "Our DFT code, HSE06 single point (8 atoms, 64 k-points): 29 s on 16 vCPUs (AMD EPYC).", "Our DFT code, r²SCAN single point with band energies (8 atoms, 121 k-points, bands at 4 k-points): 11 s on 4 vCPUs (Intel Xeon Platinum 8488C).", "Our DFT code, r²SCAN DFPT Γ-point phonons, permittivity and Born charges with their ground state (8 atoms, 100 k-points, further k-points of its own for the field's response): 3.2 min on 4 vCPUs (AMD EPYC 7R32).", "pydefect, finite-size charge corrections, 17 runs: 2 to 3 s each on 4 vCPUs (AMD EPYC), summing to 50 s.", "Its runs, timed or not, include those on the perfect crystal, and the semilocal search for the defect's structures."]}}